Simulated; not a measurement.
{"formula": "Ba4RhSbO8", "space_group": "Cmmm", "property": "point defect", "of": {"defect": "Si on Sb's site"}, "method": {"name": "HSE06 supercell at one k-point, with the atoms held where r²SCAN left them after a search in PBEsol, and corrected for its size", "program": "VASP 6.6.1, with our DFT code for the band gap and the permittivities, and pydefect 0.10.1 for the correction"}, "notes": ["Charges from +1 to −1 were calculated, in a supercell of 84 atoms whose images lie 11.5 Å apart. There, at one mean-value k-point, away from Γ, VASP relaxed ten defect structures with PBEsol, and then, with r²SCAN, the best at each charge that the defect held. A relaxation stops, often at its first step in the second functional, once it is predicted to gain under 4 meV more in the first or 8 meV in the second, and that gain is counted. One that runs out of steps may have up to 50 meV left. The size correction (after Kumagai and Oba) uses a static permittivity of 12.8 to 15.8 by axis."], "caution": "Some of these results are doubtful; see the notes after them.", "values": {"stable_charges": null, "transition_levels": null}, "structure": {"cell": {"a": 5.76, "b": 13.321, "c": 5.76}, "sites": [["Ba", "4i", 0, 0.3535, 0], ["Ba", "4j", 0, 0.144, 0.5], ["Rh", "2a", 0, 0, 0], ["Sb", "2c", 0.5, 0, 0.5], ["O", "4i", 0, 0.158, 0], ["O", "4j", 0, 0.3509, 0.5], ["O", "8o", 0.2535, 0, 0.2576]], "relaxed_in": "r²SCAN", "starting_structure": "a guess, made by putting other elements into another crystal's structure, and relaxing or resizing it with learned potentials"}, "ground_state": {"method": "r²SCAN", "program": "our DFT code", "energy_above_hull_meV_per_atom": 0, "magnetic_order": "none"}, "notes_on_the_results": {"notes": ["VASP then ran HSE06 on three of the defect's structures and on the perfect cell, with the atoms held. Those are the states that were stable in r²SCAN or might become so, and the hybrid hasn't tested any other charge. The valence-band top is the perfect cell's highest level, moved by r²SCAN's step from its k-point to the true top, and the gap of 1.8 eV is HSE06's by our DFT code. These values leave out spin–orbit coupling, which narrows the ground state's gap by 0.02 eV.", "Its levels in HSE06 aren't settled, since not every run finished soundly.", "Counting from the valence-band top, the study from r²SCAN's energies, in the same gap, has (0/−1) at 1.27 eV. Not all of that study's levels are settled.", "These further numbers aren't settled. By HSE06's own states, at 0 and −1, (0/−1) lies 0.80 eV above the valence-band top.", "The remaining notes are on the crystal's structure and ground state.", "In our tests on compounds of Rh, Ir, Pd, Pt or Au with oxygen or a halogen, so narrow a gap in r²SCAN was typically 45 to 65% narrower than HSE06's, which may itself be too wide."], "on_the_method": {"known_error": "Only two deep acceptors' levels were checked, which were 0.06 and 0.13 eV deeper than measured."}}, "run_times": {"this_property": ["Our DFT code, r²SCAN single point (14 atoms, 48 k-points): 5 s on 4 vCPUs (AMD EPYC).", "Our DFT code, HSE06 single point with band energies (14 atoms, 90 k-points, bands at 4 k-points): 2.3 min on 16 vCPUs (Intel Xeon).", "Our DFT code, r²SCAN single point with band energies (14 atoms, 90 k-points, bands at 4 k-points): 10 s on 4 vCPUs (AMD EPYC).", "Our DFT code, r²SCAN DFPT Γ-point phonons, permittivity and Born charges with their ground state (14 atoms, 200 k-points, further k-points of its own for the field's response): 98 s on 16 vCPUs (AMD EPYC).", "pydefect, finite-size charge corrections, 10 runs: 2 to 5 s each on 4 vCPUs, summing to 24 s.", "Its runs, timed or not, include those on the perfect crystal, and the semilocal search for the defect's structures."]}}